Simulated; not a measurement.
{"formula": "La2NiIr3Ge4", "space_group": "P-4m2", "property": "magnetic moments under pressure", "method": {"name": "r²SCAN, from cells of slightly less and more volume with the shape and atoms relaxed, at 0 K", "program": "dft", "known_error": "In our tests of r²SCAN on three strongly magnetic metals, the net moment's fall with pressure was within 12% of the measured one in two of them, but three times too small in YFe₂, and in 29 crystals whose d ln m/d ln V was 1 or more, another meta-GGA found no magnetic order in half, and typically differed by a factor of two in the rest."}, "notes": ["The values leave out spin–orbit coupling."], "caution": "Some of these results are doubtful; see the notes after them.", "structure": {"cell": {"a": 4.29, "c": 10.066}, "sites": [["La", "2g", 0, 0.5, 0.2534], ["Ni", "1a", 0, 0, 0], ["Ir", "1b", 0.5, 0.5, 0], ["Ir", "2g", 0, 0.5, 0.6277], ["Ge", "1c", 0.5, 0.5, 0.5], ["Ge", "1d", 0, 0, 0.5], ["Ge", "2g", 0, 0.5, 0.8737]], "relaxed_in": "r²SCAN", "starting_structure": "a calculated one from the Alexandria database"}, "values": {"log_moment_slope_with_log_volume": 1.75, "hydrostatic_bulk_modulus_GPa": 148}, "ground_state": {"method": "r²SCAN", "program": "dft", "energy_above_hull_meV_per_atom": 52, "magnetic_order": "antiferromagnetic", "kind_of_order_is_decided_in_this_method": false}, "notes_on_the_results": {"notes": ["With 2% less and more volume (steps of 0.02 in ln V), and the shape and atoms relaxed, in the same magnetic order, the pressure changes by +3.09 and −2.82 GPa, which is a bulk modulus of 148 GPa. Each 1% of volume changes a by 0.37% and c by 0.26%.", "The integral of the spin density's size, which is 0.09 μB per atom, changes by −3.54% when squeezed and by +3.47% when stretched, so d ln m/d ln V is 1.75.", "Its elastic constants didn't settle whether the structure is mechanically stable, and these results are for it with its symmetry kept.", "The remaining notes are on the crystal's structure and ground state.", "The magnetic order is undecided, since the lowest states are too close to rank with confidence. DFT often gives a metal weak moments that the real one lacks, so this one's may not be real."]}, "run_times": {"this_property": ["r²SCAN relaxation in a fixed cell, 7 runs (20 atoms, 256 k-points, spin-polarised): from 89 s (2 steps) to 4.1 min (3 steps) on 16 vCPUs (Intel Xeon), summing to 18 min."]}}